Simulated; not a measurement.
{"formula": "Y2AlF9", "space_group": "P-3m1", "property": "Seebeck coefficient against doping and temperature", "of": {"carriers": "holes"}, "method": {"name": "Boltzmann equation at a constant relaxation time, on r²SCAN's bands with spin–orbit coupling", "program": "The DFT code and BoltzTraP2 26.3.1", "known_error": "In our only tests with gaps over 1 eV in r²SCAN, on three oxides and TiCoSb, whose gaps reach 2.2 eV, it fell short of all 14 measured coefficients, typically by a third."}, "notes": ["BoltzTraP2 interpolated the bands from 50 k-points that symmetry leaves distinct, and misses further points near the edges by about 3 meV.", "Each mass is that of one parabolic band with as many holes and the same conductivity or Seebeck coefficient.", "The values without an axis are for grains of all orientations side by side.", "While one sign of carrier conducts, the coefficient depends on how the relaxation time changes with energy, and not on its length. The second set of values has scattering in proportion to the density of states, which in doped crystals missed measurements by more, nearly always falling short, and sometimes had the wrong sign.", "Doping only moves the Fermi level in the static crystal's bands, which is crude at 10²¹ per cm³. Phonon drag and polarons are left out, and whether the crystal can be so doped or so heated isn't calculated.", "The remaining notes are on the crystal's structure and ground state.", "The gap of a halide in r²SCAN is typically 25 to 35% too narrow, by our tests."], "caution": "Some of these results are doubtful; see the notes after them.", "structure": {"cell": {"a": 5.77, "c": 7.152}, "sites": [["Y", "2d", "1/3", "2/3", 0.309], ["Al", "1a", 0, 0, 0], ["F", "3f", 0.5, 0, 0.5], ["F", "6i", 0.1487, 0.8513, 0.1445]], "relaxed_in": "r²SCAN", "starting_structure": "a calculated one, made by putting other elements into a structure from the Materials Project or the Crystallography Open Database and relaxing it with the learned potential PET-OMat"}, "values": {"net_doping_per_cm3": [1e+18, 1e+19, 1e+20, 1e+21], "seebeck_coefficient_microvolt_per_K": {"300 K": [814, 616, 417, 217], "600 K": [863, 664, 466, 267], "900 K": [893, 695, 496, 298]}, "seebeck_coefficient_with_scattering_by_density_of_states_microvolt_per_K": {"300 K": [799, 600, 402, 204], "600 K": [854, 656, 458, 260], "900 K": [890, 692, 494, 296]}, "seebeck_coefficient_by_axis_microvolt_per_K": {"a": {"300 K": [818, 620, 422, 222], "600 K": [869, 670, 472, 273], "900 K": [898, 700, 501, 302]}, "c": {"300 K": [804, 605, 407, 206], "600 K": [848, 649, 451, 251], "900 K": [880, 682, 483, 285]}}, "conductivity_over_relaxation_time_1e18_per_ohm_m_s": {"300 K": [0.0056, 0.056, 0.56, 5.5], "600 K": [0.0043, 0.043, 0.43, 4.1], "900 K": [0.0035, 0.035, 0.34, 3.4]}, "conductivity_over_relaxation_time_by_axis_1e18_per_ohm_m_s": {"a": {"300 K": [0.0058, 0.058, 0.58, 5.7], "600 K": [0.0047, 0.047, 0.46, 4.5], "900 K": [0.0038, 0.038, 0.38, 3.8]}, "c": {"300 K": [0.0052, 0.052, 0.51, 4.9], "600 K": [0.0035, 0.035, 0.35, 3.4], "900 K": [0.0027, 0.027, 0.27, 2.6]}}, "fermi_level_below_the_valence_band_top_eV": {"300 K": [-0.19, -0.13, -0.07, -0.01], "600 K": [-0.43, -0.31, -0.19, -0.07], "900 K": [-0.68, -0.5, -0.32, -0.14]}, "conductivity_mass_in_electron_masses": {"300 K": [5.0, 5.0, 5.0, 5.2], "600 K": [6.6, 6.6, 6.6, 6.8], "900 K": [8.2, 8.2, 8.2, 8.4]}, "seebeck_mass_in_electron_masses": {"300 K": [12, 12, 12, 11], "600 K": [8.7, 8.7, 8.7, 8.4], "900 K": [7.4, 7.4, 7.4, 7.2]}, "highest_power_factor_over_relaxation_time_1e10_W_per_m_K2_s": {"300 K": 26, "600 K": 30, "900 K": 30}, "doping_at_that_power_factor_per_cm3": {"300 K": 1e+21, "600 K": 1e+21, "900 K": 1e+21}, "seebeck_coefficient_at_that_power_factor_microvolt_per_K": {"300 K": 217, "600 K": 267, "900 K": 298}, "gap_of_these_bands_eV": 8.01}, "ground_state": {"method": "r²SCAN", "program": "dft", "energy_above_hull_meV_per_atom": 73, "magnetic_order": "none"}, "notes_on_the_results": {"notes": ["The holes are so heavy that they may hop rather than move in bands, which the calculation assumes.", "The bands have a gap of 8.01 eV, against a gap of 8.02 eV without spin–orbit coupling.", "Within 0.3 eV of their top, the valence bands have maxima at A (one valley, shared by 2 bands), at A (one valley, 0.03 eV lower), at Γ (one valley, 0.18 eV lower), at K (2 valleys, 0.18 eV lower) and further off at other points. Valleys with a barrier of under 15 meV between them count as one.", "The highest power factor is sought among the dopings of 10¹⁷ to 10²¹ per cm³ that give the coefficient the carriers' own sign, and leave the Fermi level within 0.5 eV of the gap. At 300, 600 and 900 K it is still rising at one of those limits.", "The remaining notes are on the crystal's structure and ground state.", "The crystal's relaxation began in space group P321 with 12 atoms in the primitive cell, and ended within 0.03 Å of the higher symmetry of space group P-3m1."]}, "run_times": {"this_property": ["r²SCAN+SOC single point with band energies, 2 runs (12 atoms, 4×4×4 k-mesh): 8 s (bands at 31 k-points) and 15 s (bands at 55 k-points) on 16 vCPUs (AMD EPYC).", "BoltzTraP2, band interpolation and Boltzmann transport (12 atoms, 19 bands, 50 irreducible k-points): 7 s on 4 vCPUs (AMD EPYC).", "BoltzTraP2, band interpolation and search for valleys (12 atoms, 19 bands, 50 irreducible k-points): 2 s on 4 vCPUs (AMD EPYC).", "Together these used 6.7 vCPU-minutes."]}}